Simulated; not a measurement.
{"formula": "KPbScCl6", "space_group": "P-31c", "property": "Bader charges", "method": {"name": "r²SCAN+rVV10, with Bader's analysis of the density", "program": "our DFT code", "known_error": "In our tests on over 100 crystals, our DFT code's and VASP's mean charges of an element differed by 0.01 e in the median, and by about 0.3 e at most, in perchlorates, where our DFT code's match a calculation with all the electrons."}, "notes": ["A Bader charge is not an oxidation state: in a salt it's usually smaller, and in an alloy it also counts how the atoms share the space.", "Our own script averages the atoms' charges, and gives any maximum of the density on a bond between two like atoms of a non-metal or metalloid to those atoms.", "The values leave out spin–orbit coupling.", "The remaining notes are on the crystal's structure and ground state.", "The gap of a halide in r²SCAN+rVV10 is typically 25 to 35% too narrow, by our tests.", "With spin–orbit coupling a gap in r²SCAN+rVV10 is usually too narrow, so it needn't be nearer the real one than the gap without."], "values": {"mean_charges_e": {"K": 0.87, "Pb": 1.36, "Sc": 2.02, "Cl": -0.71}, "mean_basin_volumes_Å3": {"K": 21.6, "Pb": 24.6, "Sc": 9.6, "Cl": 34.7}}, "structure": {"cell": {"a": 7.09, "c": 12.414}, "sites": [["K", "2b", 0, 0, 0], ["Pb", "2c", "1/3", "2/3", 0.25], ["Sc", "2d", "2/3", "1/3", 0.25], ["Cl", "12i", 0.041, 0.3862, 0.6331]], "relaxed_in": "r²SCAN+rVV10", "starting_structure": "a calculated one from the Alexandria database"}, "ground_state": {"method": "r²SCAN+rVV10", "program": "our DFT code", "energy_above_hull_meV_per_atom": 28, "magnetic_order": "none"}, "notes_on_the_results": {"notes": ["The basins leave out 2% of the cell, where the density is under 0.001 electrons per bohr³."]}, "run_times": {"this_property": ["Our DFT code, r²SCAN+rVV10 single point with Bader charges (18 atoms, 75 k-points): 27 s on 4 vCPUs (AMD EPYC)."]}}